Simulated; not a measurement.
{"formula": "V3MoMn2", "space_group": "P4/mmm", "property": "relaxed structure and formation energy", "method": {"name": "r²SCAN", "program": "dft", "known_error": "On magnetic metals in our tests, it missed measured formation enthalpies by 0.08 eV per atom and volumes by 2% on average. Its competing phases and elements may have used any of our builds. Put on one zero, their energies agreed within 0.13 meV per atom in nine of ten, but about one magnetic run in fifty ended in another state."}, "notes": ["A learned potential took the relaxation's first steps, and DFT finished it. No distortion of lower symmetry was looked for, except any that an order of spins or orbitals brings, so the crystal may be unstable against one.", "The hull is built from a list of measured and predicted phases of these elements, in the same method. Most of those were relaxed by a learned potential and then loosely by DFT, which in a few left the potential's cell as it was.", "In our tests the cohesive energies of 22 transition metals missed by 0.4 eV per atom on average, and a compound carries its elements' errors in proportion.", "The states at the Fermi level are averaged over about 0.1 eV.", "A label such as V1 counts that element's sites, in the structure's order.", "The formation energy is relative to bcc V, bcc Mo and antiferromagnetic δ-Mn (lower in r²SCAN than its usual form).", "Our list of phases has no other structure of this formula, so none was compared.", "r²SCAN can give a metal moments that are too large, or that the real one lacks, and can choose the wrong order.", "r²SCAN's large moments on V made several metals' volumes over 5% too large in our tests."], "structure": {"cell": {"a": 3.02, "c": 9.005}, "sites": [["V", "1a", 0, 0, 0], ["V", "2g", 0, 0, 0.3315], ["Mo", "1d", 0.5, 0.5, 0.5], ["Mn", "2h", 0.5, 0.5, 0.1616]], "relaxed_in": "r²SCAN", "before_relaxation": {"source": "a calculated one from the Alexandria database", "space_group": "P4/mmm", "cell": {"a": 2.942, "c": 8.893}, "sites": [["V", "1a", 0, 0, 0], ["V", "2g", 0, 0, 0.321], ["Mo", "1d", 0.5, 0.5, 0.5], ["Mn", "2h", 0.5, 0.5, 0.1598]]}}, "values": {"formation_energy_eV_per_atom": -0.166, "energy_above_hull_meV_per_atom": 26, "cohesive_energy_eV_per_atom": 4.52, "band_gap_eV": 0.0, "states_at_fermi_level_per_eV_per_atom": 0.37, "unenhanced_sommerfeld_coefficient_mJ_per_K2_per_mol_of_atoms": 0.87, "density_g_per_cm3": 7.25, "volume_Å3_per_atom": 13.68, "magnetic_order": "antiferromagnetic", "kind_of_order_is_decided_in_this_method": true, "net_moment_μB_per_formula_unit": 0.0, "dimensions_of_bonding": 3, "is_polar": false, "nearest_neighbours_Å": {"V–Mn": 2.58, "V–Mo": 2.62}, "neighbours": {"V1": "8 Mn at 2.58 Å and 6 V (2 at 2.98 and 4 at 3.02 Å)", "V2": "4 Mo at 2.62 Å, 4 Mn at 2.63 Å and 6 V (1 at 2.98, 4 at 3.02 and 1 at 3.03 Å)", "Mo": "8 V at 2.62 Å, 4 Mo at 3.02 Å and 2 Mn at 3.05 Å", "Mn": "8 V (4 at 2.58 and 4 at 2.63 Å), 5 Mn (1 at 2.91 and 4 at 3.02 Å) and 1 Mo at 3.05 Å"}, "lowest_mixture_of_other_formulas": [{"formula": "VMn", "space_group": "Pm-3m", "share_of_atoms": 0.667, "formation_energy_eV_per_atom": -0.224, "structure_is_from": "the Materials Project"}, {"formula": "VMo", "space_group": "Pm-3m", "share_of_atoms": 0.333, "formation_energy_eV_per_atom": -0.13, "structure_is_from": "OQMD"}], "energy_above_that_mixture_meV_per_atom": 26}, "run_times": {"relaxation_and_ground_state": ["The learned potential PET-OMat, first guess at the structure, which DFT may not use (6 atoms): 8 s on 4 vCPUs (AMD EPYC).", "r²SCAN single point, 6 runs (spin-polarised): from 19 s (6 atoms, 128 k-points) to 2.2 min (12 atoms, 200 k-points, light settings) on 4 vCPUs, summing to 8.1 min.", "r²SCAN single point (12 atoms, 200 k-points, spin-polarised, light settings): 3.0 min on 16 vCPUs (AMD EPYC).", "r²SCAN relaxation, 2 runs (spin-polarised): 9 s (6 atoms, 486 k-points, 7 steps) and 19 s (12 atoms, 288 k-points, 6 steps) on 16 vCPUs (AMD EPYC).", "r²SCAN relaxation (6 atoms, 432 k-points, 6 steps): 12 s on 4 vCPUs (AMD EPYC).", "r²SCAN single point, 24 runs: from 5 s (6 atoms, 384 k-points, light settings) to 83 s (12 atoms, 200 k-points, spin-polarised, light settings) on 4 vCPUs, summing to 8.3 min.", "r²SCAN single point, 5 runs (12 atoms, spin-polarised): from 10 s (200 k-points, light settings) to 22 s (192 k-points, light settings) on 16 vCPUs (AMD EPYC), summing to 81 s.", "r²SCAN relaxation, 2 runs (6 atoms, 432 k-points, spin-polarised, 11 steps): 7.6 to 8.7 min each on 4 vCPUs (AMD EPYC).", "r²SCAN single point with band energies (12 atoms, 512 k-points, bands at 162 k-points, spin-polarised): 29 s on 16 vCPUs (AMD EPYC).", "Together these used 3.6 vCPU-hours."]}}